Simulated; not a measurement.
{"series": "Core levels after a step on bare Co(0001): SiH₄ loses one H after another, the first as it arrives from the gas", "what_changes": "the number of ligands already lost", "about": "These values are gathered from the members' own records, and the series may have further members that aren't given here. A pair of members is compared in the methods that have both. The methods disagree on it if two put it in opposite orders, each by more than any stated margin, and it's otherwise too close to tell if one is within that margin. Signs are counted likewise. A percentage is null where the mean size is within the margin. Agreement between methods doesn't show that they're right.", "quantities": [{"quantity": "Si 2p3/2 binding energy from the Fermi level, in eV", "methods_and_checks": ["Plane-wave PAW DFT in VASP 6.6.1, as the difference of total energies with and without a core hole, corrected on a surface for the hole's periodic images. Each functional takes the same structure, which r²SCAN+rVV10 in our DFT code relaxed, mostly from a learned potential's proposal. Each element's binding energies are tied to one measured line, so the functionals' agreement on their size shows little, and it's their changes between members that test them. The runs have a frozen core, and on our test molecules r²SCAN's 2p shifts of Al, Si, P and S were on average 6 to 7% larger than all-electron PySCF's, by up to 0.6 eV, and some metals' were off by as large a share or more. A small shift whose initial- and final-state parts nearly cancel can be off by a larger one. A member with unlike atoms of an element gives the sort that its note names. Unless the quantity names an element, that atom can be of another element from one member to the next, as the one that binds comes first. Outside metals each face has its own zero, its vacuum level, so a change of binding energy between faces includes that of their potentials, and spectra wouldn't show it as it stands. Members can differ in their site and coverage, and their own records have the known errors."], "members": [{"member": "1", "note": "2p3/2 of Si in SiH2, bonded to 2 H, and to 3 Co of the surface; its sort is unchecked against measurements", "r²SCAN": 99.27, "RPBE": 99.36, "PBEsol": 99.45}, {"member": "2", "note": "2p3/2 of Si in SiH, bonded to H, and to 3 Co of the surface; its sort is unchecked against measurements", "r²SCAN": 99.05, "RPBE": 99.14, "PBEsol": 99.25}], "agreement": {"margin": 0.1, "all methods": {"on_each_member's_sign": {"agree": 2, "disagree": 0}, "on_each_pair's_order": {"agree": 1, "disagree": 0}}, "RPBE against r²SCAN": {"on_each_member's_sign": {"agree": 2, "disagree": 0}, "on_each_pair's_order": {"agree": 1, "disagree": 0}, "mean_difference": 0.09, "mean_absolute_difference_as_percent_of_the_mean_size": 0.1, "mean_absolute_difference_in_changes_between_members_as_percent_of_their_mean_size": 0.0}, "PBEsol against r²SCAN": {"on_each_member's_sign": {"agree": 2, "disagree": 0}, "on_each_pair's_order": {"agree": 1, "disagree": 0}, "mean_difference": 0.19, "mean_absolute_difference_as_percent_of_the_mean_size": 0.2, "mean_absolute_difference_in_changes_between_members_as_percent_of_their_mean_size": 9.1}}}, {"quantity": "shift from the substrate's own line, of a surface atom that the species has changed, in eV", "methods_and_checks": ["Plane-wave PAW DFT in VASP 6.6.1, as the difference of total energies with and without a core hole, corrected on a surface for the hole's periodic images. Each functional takes the same structure, which r²SCAN+rVV10 in our DFT code relaxed, mostly from a learned potential's proposal. Each element's binding energies are tied to one measured line, so the functionals' agreement on their size shows little, and it's their changes between members that test them. The runs have a frozen core, and on our test molecules r²SCAN's 2p shifts of Al, Si, P and S were on average 6 to 7% larger than all-electron PySCF's, by up to 0.6 eV, and some metals' were off by as large a share or more. A small shift whose initial- and final-state parts nearly cancel can be off by a larger one. A member with unlike atoms of an element gives the sort that its note names. Unless the quantity names an element, that atom can be of another element from one member to the next, as the one that binds comes first. Outside metals each face has its own zero, its vacuum level, so a change of binding energy between faces includes that of their potentials, and spectra wouldn't show it as it stands. Members can differ in their site and coverage, and their own records have the known errors."], "members": [{"member": "1", "note": "2p3/2 of surface Co bonded to H and 9 Co, and to Si of the species; its own record has a doubt; its sort is unchecked against measurements", "r²SCAN": 0.01, "RPBE": -0.05, "PBEsol": -0.08}, {"member": "2", "note": "2p3/2 of surface Co bonded to H and 9 Co, and to Si of the species; its own record has a doubt; its sort is unchecked against measurements", "r²SCAN": 0.01, "RPBE": -0.04, "PBEsol": -0.07}], "agreement": {"margin": 0.1, "all methods": {"on_each_member's_sign": {"agree": 0, "disagree": 0, "too_close_to_tell": 2}, "on_each_pair's_order": {"agree": 0, "disagree": 0, "too_close_to_tell": 1}}, "RPBE against r²SCAN": {"on_each_member's_sign": {"agree": 0, "disagree": 0, "too_close_to_tell": 2}, "on_each_pair's_order": {"agree": 0, "disagree": 0, "too_close_to_tell": 1}, "mean_difference": -0.055, "mean_absolute_difference_as_percent_of_the_mean_size": null, "mean_absolute_difference_in_changes_between_members_as_percent_of_their_mean_size": null}, "PBEsol against r²SCAN": {"on_each_member's_sign": {"agree": 0, "disagree": 0, "too_close_to_tell": 2}, "on_each_pair's_order": {"agree": 0, "disagree": 0, "too_close_to_tell": 1}, "mean_difference": -0.085, "mean_absolute_difference_as_percent_of_the_mean_size": null, "mean_absolute_difference_in_changes_between_members_as_percent_of_their_mean_size": null}}}]}